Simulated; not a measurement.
{"formula": "C", "space_group": "P6_3/mmc", "property": "lattice thermal conductivity", "of": {"temperature_K": 300}, "method": {"name": "the phonons' Boltzmann equation with three-phonon, four-phonon and isotope scattering but none by electrons, and wave-like tunnelling between branches, on forces from r²SCAN+rVV10", "program": "The DFT code, phono3py 4.13 and FourPhonon 1.3, with our own scripts for the force constants", "known_error": "In our test of r²SCAN+rVV10 near 300 K on 14 crystals of layers or chains, and none of molecules, it was typically a factor of 1.4 from the measured value, and mostly too high. None of those was a metal or a magnet, or held hydrogen."}, "notes": ["The conductivity is a mean over directions, for the perfect lattice as it is at 0 K, whether or not that survives to this temperature.", "The force constants were fitted to the forces in 84 randomly displaced supercells.", "Across weak bonds the value is the least sure: in three layered crystals, other random supercells moved it by 11 to 24%, and the ratio of the best direction to the worst by up to 37%.", "The strongest bonds set the cubic forces' share, which says little of a loosely held atom.", "The carriers' medians are weighted by the heat that each mode carries, and that of the free path needn't be the product of the other two. These medians follow whichever modes still carry the heat, so more scattering can raise them.", "The carriers' speed along a direction is only its part that way, and the figures that name no direction are of the mean.", "Branches are counted from the lowest at each wavevector.", "The phonons' mesh has 3,969 wavevectors, and a listed mode's share of the heat is that of all its equivalent wavevectors together. The modes nearest Γ also stand for the longer waves that the mesh misses, so their shares, and those of the lowest frequencies, depend on the mesh.", "The grains' walls are taken to scatter every phonon.", "The heat capacity and the diffusivity too are the vibrations' alone.", "The supercells' electrons are smeared by 0.2 eV, which weakens any anomaly that comes from the Fermi surface.", "Wavevectors q are in the reciprocal axes of the conventional cell."], "caution": "Some of these results are doubtful; see the notes after them.", "structure": {"cell": {"a": 2.455, "c": 6.679}, "sites": [["C", "2b", 0, 0, 0.25], ["C", "2c", "1/3", "2/3", 0.25]], "relaxed_in": "r²SCAN+rVV10", "starting_structure": "a measured one from the Crystallography Open Database"}, "values": {"conductivity_W_per_m_K": 1100, "conductivity_by_axis_W_per_m_K": {"a": 1700, "b": 1700, "c": 9.4}, "isotopically_pure_conductivity_W_per_m_K": 1200, "conductivity_in_100_nm_grains_W_per_m_K": 250, "lattice_thermal_diffusivity_mm2_per_s": 710, "isochoric_heat_capacity_MJ_per_m3_K": 1.61, "heat_carriers": {"median_free_path_nm": 440, "median_speed_km_per_s": 8.7, "median_lifetime_ps": 10, "percent_of_heat_capacity_that_carries_half_the_heat": 21}, "heat_carriers_along_the_best_direction": {"median_speed_km_per_s": 7.8, "median_lifetime_ps": 10, "percent_of_heat_capacity_that_carries_half_the_heat": 11}, "heat_carriers_along_the_worst_direction": {"median_speed_km_per_s": 2.2, "median_lifetime_ps": 12, "percent_of_heat_capacity_that_carries_half_the_heat": 1.4}, "frequency_below_which_heat_is_carried_cm-1": {"50%": 289, "90%": 560}, "percent_of_heat_by_frequency_cm-1": {"0 to 200": 30, "200 to 300": 22, "300 to 400": 20, "400 to 500": 14, "500 to 600": 6, "600 to 700": 5, "over 700": 3}, "percent_of_heat_by_branch": {"1": 31, "2": 24, "3": 17, "4": 14, "5": 7, "6": 7, "7 to 12": 0}, "modes_that_carry_the_most_heat": [{"branch": 3, "at": "q = (1/21, 0, 4/9)", "equivalent_wavevectors": 12, "frequency_cm-1": 110, "speed_km_per_s": 13, "lifetime_ps": 220, "percent_of_heat": 1.5}, {"branch": 4, "at": "q = (1/21, 0, 4/9)", "equivalent_wavevectors": 12, "frequency_cm-1": 111, "speed_km_per_s": 13, "lifetime_ps": 200, "percent_of_heat": 1.4}, {"branch": 3, "at": "q = (1/21, 0, 1/3)", "equivalent_wavevectors": 12, "frequency_cm-1": 113, "speed_km_per_s": 13, "lifetime_ps": 160, "percent_of_heat": 1.1}, {"branch": 3, "at": "q = (1/21, 0, 2/9)", "equivalent_wavevectors": 12, "frequency_cm-1": 114, "speed_km_per_s": 13, "lifetime_ps": 130, "percent_of_heat": 0.9}, {"branch": 6, "at": "q = (1/21, 0, 1/9)", "equivalent_wavevectors": 12, "frequency_cm-1": 170, "speed_km_per_s": 21, "lifetime_ps": 42, "percent_of_heat": 0.9}, {"branch": 2, "at": "q = (1/21, 0, 1/9)", "equivalent_wavevectors": 12, "frequency_cm-1": 106, "speed_km_per_s": 14, "lifetime_ps": 84, "percent_of_heat": 0.9}, {"branch": 3, "at": "q = (1/21, 0, 1/9)", "equivalent_wavevectors": 12, "frequency_cm-1": 115, "speed_km_per_s": 13, "lifetime_ps": 120, "percent_of_heat": 0.8}, {"branch": 2, "at": "q = (1/21, 0, 0)", "equivalent_wavevectors": 6, "frequency_cm-1": 105, "speed_km_per_s": 14, "lifetime_ps": 92, "percent_of_heat": 0.6}], "heat_capacity_weighted_anharmonic_linewidth_percent_of_frequency": 0.2, "cubic_forces_at_classical_thermal_displacements_percent_of_harmonic": 8, "four_phonon_percent_of_heat_carrying_phonons_scattering": 3, "tunnelling_percent_of_conductivity": 0}, "measured": ["The measured thermal conductivity of the lattice is 6.5 W/(m K), along c, at room temperature, by time-domain thermoreflectance, on highly ordered pyrolytic graphite (Jiang et al., arXiv:1704.02358, 2017).", "The measured thermal conductivity of the lattice is 1900 ± 240 W/(m K), in the basal plane, at room temperature, by time-domain thermoreflectance, on highly ordered pyrolytic graphite (Jiang et al., arXiv:1704.02358, 2017).", "Defects scatter too, so a real sample's value tends to lie below a perfect crystal's.", "Measured: thermal conductivity 168 W/(m K) (graphite, 293 K).", "Measured: thermal conductivity 1960 W/(m K) (pyrolytic graphite, in the basal plane, 300 K).", "Measured: thermal conductivity 5.7 W/(m K) (graphite, along c, 300 K, pyrolytic).", "Measured: thermal conductivity 2000 W/(m K) (graphite, in the basal plane, 298 K, HOPG).", "Measured: thermal conductivity 5.7 W/(m K) (graphite, along c, 300 K, pyrolytic graphite).", "Measured: thermal conductivity 160 W/(m K) (graphite, 273 K, natural graphite).", "Measured: thermal conductivity 2000 W/(m K) (graphite, in the basal plane, 300 K)."], "ground_state": {"method": "r²SCAN+rVV10", "program": "dft", "energy_above_hull_meV_per_atom": 0, "magnetic_order": "none"}, "notes_on_the_results": {"notes": ["In r²SCAN+rVV10 the crystal has no gap, or one of under 0.1 eV. Heat that electrons carry, which is most of a good metal's, is left out, and so is their scattering of phonons. In our test, InAs, InSb and black phosphorus, whose calculated gaps are under 0.1 eV, came within 13% of their measured conductivities. Cu, TiC and θ-TaN came within 15% of the lattice's part in published calculations that have that scattering, but W was 4 times as high. Al was about 2 to 3.5 times as high as published even without it.", "The conductivity would be 21% higher without four-phonon scattering, and 60% lower in the relaxation-time approximation. The rise without four-phonon scattering is more than those collisions' share suggests, partly since it rests on modes with little other scattering, which are sampled coarsely.", "A separate calculation of its harmonic spectrum, by frozen waves, found no imaginary mode at its own wavevectors.", "The remaining notes are on the crystal's structure and ground state.", "The ground state's bands, in r²SCAN+rVV10, touch or overlap only slightly, and that functional can close a real gap."]}, "run_times": {"this_property": ["Drawing of randomly displaced supercells: 1 s on 4 vCPUs (AMD EPYC).", "r²SCAN+rVV10 single point, 88 runs: from 7 s (16 atoms, 100 k-points) to 32 s (32 atoms, 160 k-points) on 16 vCPUs, summing to 19 min.", "phono3py and FourPhonon, phonon Boltzmann transport with three-phonon scattering and randomly sampled four-phonon processes, after a fit of force constants to given forces (4 atoms, 3,969 three-phonon q-points): 5.3 min on 16 vCPUs (AMD EPYC).", "Together these used 6.5 vCPU-hours."]}}